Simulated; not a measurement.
{"formula": "Y3Mg4Cu2", "space_group": "C2/m", "property": "orbital make-up of the electronic states", "method": {"name": "r²SCAN, with Löwdin's projections of the states", "program": "our DFT code", "known_error": "In our tests on 61 crystals, our DFT code and VASP agreed within 0.05 eV on a centre and 1 point on a share nine times in ten, but another choice of orbitals often changes a share by 10 to 60% of itself, and typically moves a centre by 0.1 eV, or by 0.3 for an early metal's d and 0.7 for a metal's p."}, "notes": ["Our DFT code projects the states on free atoms' orbitals, made orthogonal by Löwdin's method, and our own script averages over energy, so counts and shares are approximate.", "A shell's centre is the mean energy of the middle 80% of its filled states, over all its element's atoms, and its marks are the means around their 10% and 90% points. Its count includes its share of the bonds, so a formally empty shell has one too.", "Energies are from the Fermi level, and states are counted down to −12 eV, or −17 for Y 4d. A shell may have gaps between its marks, so its centre is a mean and needn't be a level. Weight in a distant band can pull a mark far out, and the centre too.", "Densities of states are of both spins, and are converged to about 5%, except beside narrow peaks and in dips. Those at the Fermi level are averaged over about 0.1 eV, so beside a steep edge they take in its tail.", "The d shell of Y is wide enough to take in part of the neighbours' states, so its weight in the filled states and at the Fermi level can be too high."], "caution": "Some of these results are doubtful; see the notes after them.", "structure": {"cell": {"a": 15.6, "b": 3.627, "c": 7.595, "beta": 95.27}, "sites": [["Y", "2a", 0, 0, 0], ["Y", "4i", 0.1536, 0, 0.3782], ["Mg", "4i", 0.1965, 0, 0.847], ["Mg", "4i", 0.4517, 0, 0.324], ["Cu", "4i", 0.3655, 0, 0.9162]], "relaxed_in": "r²SCAN", "starting_structure": "a calculated one from the Alexandria database"}, "values": {"filled_shells": {"Y 4d": {"electrons_per_atom": 2.5, "centre_eV": -1.46, "lower_mark_eV": -3.7, "upper_mark_eV": -0.2}, "Cu 3d": {"electrons_per_atom": 9.7, "centre_eV": -3.39, "lower_mark_eV": -3.7, "upper_mark_eV": -3.0}}, "states_at_the_fermi_level_per_eV_per_atom": 0.61, "mean_states_per_eV_per_atom_in_ranges_from_the_fermi_level": {"−1.5 to 0 eV": 0.59, "−0.3 to 0 eV": 0.66, "0 to 0.3 eV": 0.66, "0 to 1.5 eV": 0.7}, "shares_at_the_fermi_level_percent": {"Y 4d": 57, "Cu 3d": 2, "the rest": 41}, "states_at_the_fermi_level_per_eV_per_atom_of_its_element": {"Y 4d": 1.04, "Cu 3d": 0.061}}, "ground_state": {"method": "r²SCAN", "program": "our DFT code", "energy_above_hull_meV_per_atom": 98, "magnetic_order": "none"}, "notes_on_the_results": {"notes": ["Within 1.5 eV of the Fermi level the density of states, per eV and atom and averaged over about 0.1 eV, is highest (1.00) at +1.10 eV. Within 1.5 eV of the Fermi level it is lowest (0.42) at −1.05 eV.", "The rest of the states lies in shells that aren't named, such as most elements' outer s, or in no orbital, as between the atoms. At the Fermi level it is so large that the named shells are a poor description. Most metals' empty p shells aren't projected on, so their neighbours' counts and shares take in part of that weight."]}, "run_times": {"this_property": ["Our DFT code, r²SCAN single point with density of states (9 atoms, 500 k-points, 3,249-point k-mesh for the density of states): 88 s on 16 vCPUs (Intel Xeon)."]}}